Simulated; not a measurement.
{"formula": "La2ScGe2", "space_group": "Immm", "property": "magnetic ground state among collinear orders", "method": {"name": "r²SCAN", "program": "dft", "known_error": "On metals with no moment on V to Ni or in an f shell in our tests, it told rightly whether a magnet has a net moment or is an antiferromagnet in 4 of 7, gave moments to 7 of 18 that have no magnetic order, and made weak magnets' moments several times too large. Its competing phases and elements may have used any of our builds. Put on one zero, their energies agreed within 0.13 meV per atom in nine of ten, but about one magnetic run in fifty ended in another state."}, "notes": ["The moments are spins alone, and a site's is that within a sphere whose radius is about 0.4 of its atom's shortest bond.", "r²SCAN can give a metal moments that are too large, or that the real one lacks, and can choose the wrong order."], "caution": "Some of these results are doubtful; see the notes after them.", "values": {"magnetic_order": "antiferromagnetic", "kind_of_order_is_decided_in_this_method": true, "net_moment_μB_per_formula_unit": 0.0, "site_moments_μB": {"La": [0.13, -0.13], "Sc": [0.31, -0.31]}, "list_of_orders": [{"order": "the ground state's order (spins opposed in none of the Sc–Sc pairs at 4.34 Å, half at 6.17 Å and all at 6.37 Å)", "energy_meV_per_magnetic_atom": -51}, {"order": "spins opposed in all of the Sc–Sc pairs at 4.34 Å, half at 6.17 Å and all at 6.37 Å (no moment on La)", "energy_meV_per_magnetic_atom": -31}, {"order": "parallel spins", "energy_meV_per_magnetic_atom": 0}, {"order": "spins opposed in all of the Sc–Sc pairs at 4.34 Å, half at 6.17 Å and none at 6.37 Å", "energy_meV_per_magnetic_atom": 26}]}, "structure": {"cell": {"a": 4.34, "b": 6.31, "c": 9.694}, "sites": [["La", "4i", 0, 0, 0.2983], ["Sc", "2b", 0, 0.5, 0.5], ["Ge", "4g", 0, 0.2786, 0]], "relaxed_in": "r²SCAN", "starting_structure": "a calculated one from the Alexandria database"}, "ground_state": {"method": "r²SCAN", "program": "dft", "energy_above_hull_meV_per_atom": 68}, "notes_on_the_results": {"notes": ["By their coarse meshes of k-points, the list's energies can be several meV off.", "Another structure of this formula, one from Alexandria in space group P4/mbm, lies 7 meV per atom below the crystal.", "Spins are parallel out to 4.34 Å, and opposed in half of the Sc–Sc pairs at 6.18 Å and in all at 6.31 Å. The spins form alternating (011) layers, 5.3 Å apart.", "This is the lowest state found from 13 collinear starts. The list's distances and energies, per Sc, are from rougher runs with fewer k-points, on the structure relaxed from parallel spins. With the two compared states relaxed and with the full k-points, this state lies 54 meV per Sc below parallel spins. The list leaves out further states, from +37 up.", "In its magnetic order, a distortion shifts atoms by up to 0.01 Å, which is averaged out in the structure that is given."]}}